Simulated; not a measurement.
{"formula": "Ca2Au4SnGe3", "space_group": "P-4m2", "property": "Mössbauer parameters", "of": {"nucleus": "119Sn"}, "method": {"name": "r²SCAN", "program": "dft", "known_error": "In our tests its isomer shifts missed 27 measured ones by 0.12 mm/s on average, and its splittings were typically a quarter off, and too large for tin(II)."}, "notes": ["The parameters are for atoms at rest. Velocities are for the γ ray of 23.87 keV. The splitting has the sign of eQVzz, for the excited level's tabulated quadrupole moment Q of −132 mb (Stone, IAEA, INDC(NDS)-0833, 2021).", "The isomer shift is against CaSnO₃ or SnO₂, from the density at the nucleus by a straight line that is fitted to the measured shifts of 27 sites. How well it ranks similar crystals hasn't been tested.", "Spin–orbit coupling is left out, which can move the gradients at and beside Au and Sn. In our tests it moved some heavy elements' by next to nothing, and Bi's in Bi₂Se₃ by over half."], "structure": {"cell": {"a": 4.387, "c": 11.122}, "sites": [["Ca", "2g", 0, 0.5, 0.2297], ["Au", "1a", 0, 0, 0], ["Au", "1b", 0.5, 0.5, 0], ["Au", "2g", 0, 0.5, 0.6492], ["Sn", "1c", 0.5, 0.5, 0.5], ["Ge", "1d", 0, 0, 0.5], ["Ge", "2g", 0, 0.5, 0.8709]], "relaxed_in": "r²SCAN", "starting_structure": "a calculated one from the Alexandria database"}, "values": {"sites": {"Sn": {"isomer_shift_mm_per_s": 2.09, "quadrupole_splitting_mm_per_s": 0.78, "Vzz_1e21_V_per_m2": -9.44, "asymmetry": 0, "Vzz_axis": "along c"}}}, "ground_state": {"method": "r²SCAN", "program": "dft", "energy_above_hull_meV_per_atom": 48, "magnetic_order": "none"}, "notes_on_the_results": {"notes": ["By Löwdin's projections, Sn's valence shell holds 1.54 s and 2.81 p electrons, of which the p orbital along the axis of Vzz holds 1.11 electrons, and the two across it 0.85 each on average. These counts move charge from anions to cations, so they compare only between sites with like neighbours, and to about 0.03 electron. In our tests such counts followed large changes of a gradient, but not always those of about 10%. In a few test crystals an s electron was worth about +3.6 mm/s of shift, and a p electron −0.4."]}, "run_times": {"this_property": ["r²SCAN single point with electric field gradients (10 atoms, 1,960 k-points): 27 s on 16 vCPUs (AMD EPYC).", "r²SCAN single point with electric field gradients (10 atoms, 800 k-points): 43 s on 4 vCPUs (AMD EPYC).", "r²SCAN single point (10 atoms, 384 k-points): 37 s on 4 vCPUs (AMD EPYC).", "Together these used 13 vCPU-minutes."]}}